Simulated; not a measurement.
{"formula": "CuAsS2", "space_group": "R-3", "property": "refractive index and optical absorption", "method": {"name": "r²SCAN by independent particles, moved to HSE06's gap, without excitons, local fields, phonons or spin–orbit coupling", "program": "dft", "known_error": "In our tests on 54 crystals with direct gaps over 1.2 eV, it missed the refractive index measured below the gap by 3% on average, while Abbe numbers were about a quarter too high, and absorption near the edge was often only half the measured."}, "notes": ["Local fields, which are strong in a molecule or a molecular ion, would lower the index most along its bonds, and can halve the birefringence.", "The onsets share the error of HSE06's gap. In our tests on 80 compounds of Cu or Ag, HSE06 missed the measured gap by 0.35 eV on average, and was usually too narrow.", "Coordinates of k are in the reciprocal axes of the conventional cell.", "The remaining notes are on the crystal's structure and ground state.", "r²SCAN puts Cu's and Ag's filled d levels too high, so such a compound's gap is typically 0.6 to 1.1 eV too narrow, and can close."], "caution": "Some of these results are doubtful; see the notes after them.", "values": {"refractive_index_at_long_wavelengths": 2.78, "electronic_permittivity": 7.71, "refractive_index_at_589_nm": 3.14, "refractive_index_at_589_nm_by_polarisation": {"across c": 3.33, "along c": 2.71}, "birefringence_at_long_wavelengths": 0.42, "birefringence_at_589_nm": 0.627, "abbe_number": null, "onset_of_direct_absorption_at_1_per_μm_eV": 2.03, "onset_above_band_gap_eV": 0.25, "onset_of_direct_absorption_at_10_per_μm_eV": 2.73, "direct_absorption_at_589_nm_per_μm": 1.8, "efficiency_of_an_ideal_solar_cell_0.5_μm_thick_by_direct_absorption_percent": 17.7}, "structure": {"cell": {"a": 13.941, "c": 9.139}, "sites": [["Cu", "18f", 0.0109, 0.2882, 0.2099], ["As", "18f", 0.0344, 0.1572, 0.8009], ["S", "18f", 0.0214, 0.429, 0.3441], ["S", "18f", 0.0348, 0.1605, 0.3259]], "relaxed_in": "r²SCAN", "starting_structure": "a calculated one from the Alexandria database"}, "ground_state": {"method": "r²SCAN", "program": "dft", "energy_above_hull_meV_per_atom": 106, "magnetic_order": "none"}, "notes_on_the_results": {"notes": ["Every transition is moved up by 0.70 eV, which makes the least direct gap 2.02 eV, as in HSE06. The band gap in HSE06 is 1.78 eV, and without phonons nothing is absorbed between the two.", "The transition across r²SCAN's least direct gap, at a point near k = (0.07, 0.33, 0.13), is weak: its Kane energy 2|p|²/m is 0.07 eV, as a mean over polarisations (0.01 across c and 0.19 along c). The first transition at that point whose mean Kane energy is 1 eV or more lies 2.26 eV higher.", "Some polarisation reaches 1 per μm at 2.02 eV, and at 2.21 eV all of them do, a spread of 0.19 eV. By axis, it is first reached at 2.21 eV across c and 2.02 eV along c.", "Up to 9 eV, the mean ε₂, smoothed by 0.1 eV, has a peak of 9.9 at 4.1 eV.", "Light of 589 nm lies above the direct gap, so the index there is the real part of a complex one, which we haven't tested and which can change fast with the wavelength. The mean index rises by 0.3333 from 656 to 486 nm, for an Abbe number of 6.4, which doesn't count, since the crystal absorbs at or near those wavelengths.", "Sunlight (AM1.5G) offers 20.2 mA/cm² above the band gap of 1.78 eV, of which a film 500 nm thick on a mirror, with no reflection at its front, absorbs 13.1 by direct transitions. With only the radiative loss of a perfect absorber with that gap, a film's efficiency would be 17.7%.", "The remaining notes are on the crystal's structure and ground state.", "Another structure of this formula, one built by analogy with a form of CuSbS₂, in space group Pnma, lies 50 meV per atom below the crystal."]}, "run_times": {"this_property": ["HSE06 single point with band energies (24 atoms, 28 k-points, bands at 4 k-points): 1.8 min on 16 vCPUs (Intel Xeon).", "r²SCAN single point with independent-particle optics (24 atoms, 32 k-points, 235 bands, k·p interpolation between the k-points): 2.2 min on 4 vCPUs (Intel Xeon).", "r²SCAN single point with independent-particle optics (24 atoms, 32 k-points, 1 k-point for the optics, 35 empty bands): 46 s on 4 vCPUs (Intel Xeon).", "Together these used 40 vCPU-minutes."]}}